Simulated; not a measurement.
{"title": "Electromigration: the electrons' wind on dissolved Fe as it jumps into a vacancy of Mo", "method": "Plane-wave PAW DFT, at 570 eV with a Fermi–Dirac smearing of 0.1 eV and no spin–orbit coupling, in a cell of 64 sites at the cold lattice. r²SCAN relaxed this named jump's ends, from shaken starts, and its path, by a nudged elastic band of five images, and searched its start and top for lower electronic states. Other routes through the crystal weren't searched here. On a spline through that band, and with no further relaxation, 17 images (half of them by symmetry) gave self-consistent Hamiltonians on 5×5×5 k-points, which the program projected on s, p and d orbitals on 2×2×2. The highest energy is that of a parabola through the top three. The wind is from our own script, and not from that program. It sets each Hamiltonian into the infinite crystal, solves for the scattered waves at the Fermi level (broadened by 0.06 eV) to all orders, fills them as a current would with one relaxation time for all, in both spins, and sums their work on the atom and its yielding neighbours. Between images it interpolates the Hamiltonians by a cubic, and takes more points of that wherever the force peaks. PBEsol and RPBE take the same path, scaled to each one's own volume of the crystal, and start from the same spin state. In r²SCAN we ran the images again and followed the atom's d shell. A search for lower states, which alone had fewer k-points, gave a further start at the first image and the middle one. Wherever an orbital's filling changed by over 0.2 between two images, or the shell's moment by over 0.5 μB, each one's state started a run at the other, and images were added between them unless both states lasted. The lowest state found is taken at each place, to within 2 meV. Each state has its own cubic, and a switch runs along a straight line between two Hamiltonians. This is a jump in the bulk, whereas atoms in a thin line mostly move along its boundaries and faces.", "our tests": "From cells of 64 sites to ones of 108 or 125, r²SCAN's K changed by 1 to 11% for the own atoms of Al, Cu and Mo, by 9 µΩ·cm (over half of a value near zero) for Rh's, and by 40% for Ni in NiAl. From about 100 sites to twice as many, it changed by 7% for that jump and by 4% for one of Al in CuAl2. Twice as many images changed it by 2% or less for Mn in Cu and Nb in Al3Nb, by 3 and 12 µΩ·cm (17% and nearly all, of values near zero) for Ir in IrAl and Rh in RhSi, and by 6 to 48% for Co in Cu, Rh, Ir, W and Co2Si, whose electronic state seems to switch on the way. A band of 11 images changed it by at most 5% in five crooked jumps, and twice the broadening raised Mo's by 11%. On unrelaxed jumps in PBEsol, a rough second route through the program's own linear response gave the force at the top within about 15% in Cu and Al and 35% in Mo. The single relaxation time is untested, and matters most where electrons and holes nearly cancel.", "lab check": "This method missed its lab check. Against 14 firmly measured effective charges times resistivities, nearly all in noble or simple metals, the main method had the wrong sign in 1 (sodium, whose cold cell distorted), and erred by a factor of 1.7 on average, with a wrong sign counted as tenfold. Against 14 less certain ones it had the wrong sign in 4, and the factor was 3.3. In transition metals its sign was wrong in 3 of 4. Most measurements include the direct force, and laboratories differ severalfold. We found none for Ru, Mo, Rh, Ir, W or a compound.", "host": {"formula": "Mo", "structure": "bcc", "space group": "Im-3m (229)", "a, b and c in r²SCAN, Å": [3.151, 3.151, 3.151]}, "jump": {"sites": "from the Mo site to another", "length, Å": 2.73, "in units of a, b and c": [0.5, 0.5, 0.5]}, "result": {"about": "K is the current's work over the whole jump, divided by the jump's length, the charge e and the current density. It's negative where the atom is pushed along the electrons' flow, towards the anode, and K over the metal's resistivity is the wind's part of this jump's effective charge Z*. The field's direct force isn't in it. An element's measured Z* combines all the jumps that carry it through the crystal, and a solute's also has the flow of vacancies around it.", "the wind's coefficient K, in µΩ·cm, for a current along the jump": {"r²SCAN": -30, "PBEsol": -20, "RPBE": -21}, "K with the Fermi level 0.05 eV lower and higher, in r²SCAN": [-30, -28], "direction": "The direction is uncertain, as a value lies within 20 µΩ·cm of zero or changes sign with the Fermi level. K's real sign may be the opposite, since this method often had the wrong sign against the few, uncertain measurements in transition metals.", "the size of its mean force at 10 MA/cm², in r²SCAN, eV/µm": 0.03, "the highest energy over the start, with no current, eV": {"r²SCAN": 0.92, "PBEsol": 0.83, "RPBE": 0.76}, "rates": {"about": "The common logarithm of (kT/h) exp(−E/kT), per second, for this jump once the vacancy is there, with the highest energy as E. The prefactor is assumed, so it may be a power of ten or two off. In our tests, larger cells changed such barriers by up to 7%, or by up to about 2.5 powers of ten at 105 °C.", "105 °C": {"r²SCAN": 0.6, "PBEsol": 1.8, "RPBE": 2.8}, "400 °C": {"r²SCAN": 6.3, "PBEsol": 6.9, "RPBE": 7.5}}}, "along the path, in r²SCAN": {"the atom's progress along the jump at each image, Å": [0.05, 0.21, 0.37, 0.53, 0.7, 0.87, 1.03, 1.2, 1.36, 1.53, 1.7, 1.86, 2.03, 2.19, 2.36, 2.52, 2.68], "energy at each image, eV": [0.0, 0.06, 0.21, 0.43, 0.66, 0.81, 0.88, 0.91, 0.92, 0.91, 0.88, 0.81, 0.66, 0.43, 0.21, 0.06, 0.0], "K in each stretch between images, µΩ·cm": [57, 2, -60, -138, -100, -10, 4, 4, 4, 4, -10, -100, -139, -60, 2, 57], "its nearest atoms in r²SCAN, Å": {"at the start": ["3 Mo at 2.70", "3 Mo at 2.73", "1 Mo at 2.80", "3 Mo at 3.08", "1 Mo at 3.14", "2 Mo at 3.15"], "at the top": ["6 Mo at 2.63"]}, "its moment at each image, μB": [2.9, 3.0, 3.0, 3.0, 3.0, 3.0, 3.0, 2.9, 2.9, 2.9, 3.0, 3.0, 3.0, 3.0, 3.0, 3.0, 2.9], "the whole defect's resistivity, µΩ·cm per at.%": {"by our script, with Ziman's formula, along the jump": {"at the start": 8.56, "at the middle image": 10.2}, "at the start, as a mean over directions": {"by that formula": 9.38, "by the program's own solver, in r²SCAN": 8.13}}}, "the states of the atom's d shell": {"our tests": "Our tests above were made without following the states. With that, about 30% more images changed r²SCAN's K by at most 2 µΩ·cm (4%) for Co in Cu, Rh, Ir and W. A state that no start or search reaches would still be missed.", "r²SCAN": {"self-consistent runs": 11, "switches in the path's first half": "none"}}, "series": ["The electrons' wind on dissolved Fe in conductors for wiring", "The electrons' wind on atoms that jump 2.73 Å into a vacancy of Mo"], "structures, in r²SCAN": {"crystal": {"primitive vectors, Å": [[-1.5755, 1.5755, 1.5755], [1.5755, -1.5755, 1.5755], [1.5755, 1.5755, -1.5755]], "atoms, Å": ["Mo 0 0 0"], "supercell, in primitive vectors": [[4, 0, 0], [0, 4, 0], [0, 0, 4]]}, "the jump's two sites, Å": [[0.0, 0.0, 0.0], [1.5755, 1.5755, 1.5755]], "the atom and its nearest at the start, from its first site": ["Fe 0.028 0.027 0.027", "Mo 1.578 1.579 -1.551", "Mo -1.55 1.579 1.578", "Mo 1.58 -1.553 1.58", "Mo 1.573 -1.561 -1.56", "Mo -1.562 -1.562 1.573", "Mo -1.562 1.574 -1.563", "Mo -1.591 -1.591 -1.591", "Mo 3.104 0.02 0.021", "Mo 0.018 3.106 0.018", "Mo 0.021 0.018 3.106", "Mo -0.005 -3.117 -0.005", "Mo -3.118 -0.004 -0.006", "Mo -0.005 -0.004 -3.118", "Mo 0.007 3.136 3.135", "Mo 3.137 3.138 0.007", "Mo 3.139 0.007 3.137"], "the atom and its nearest at the top, from its first site": ["Fe 0.788 0.788 0.788", "Mo 1.588 1.589 -1.589", "Mo 1.589 -1.589 1.59", "Mo 3.164 -0.012 -0.013", "Mo -1.589 1.588 1.589", "Mo -0.013 3.165 -0.014", "Mo -0.012 -0.014 3.165", "Mo 1.558 -1.54 -1.539", "Mo 0.017 3.116 3.115", "Mo -1.541 -1.542 1.558", "Mo -1.542 1.56 -1.541", "Mo 3.117 3.118 0.018", "Mo 3.118 0.016 3.116", "Mo 1.577 4.69 1.578", "Mo -0.002 -3.115 -0.002", "Mo -3.115 -0.002 -0.004", "Mo 4.691 1.577 1.58", "Mo 1.578 1.577 4.691", "Mo -0.003 -0.001 -3.115", "Mo -1.58 -1.579 -1.582", "Mo 3.156 3.154 3.157"]}, "run_times": ["r²SCAN relaxation of the perfect crystal (1 atoms): 5 s on 8 vCPUs (AMD EPYC).", "r²SCAN relaxations and nudged elastic band in the DFT code (63 atoms): 11,581 s on 16 vCPUs (Intel Xeon).", "r²SCAN single points along a jump, with their models in local orbitals, in the DFT code (63 atoms): 3,938 s on 16 vCPUs (Intel Xeon 6975P-C).", "r²SCAN single points along a jump, with their models in local orbitals, in the DFT code (63 atoms): 576 s on one H100.", "PBEsol stresses of the perfect crystal, for its volume, in the DFT code (1 atoms): 10 s on 8 vCPUs (AMD EPYC).", "PBEsol single points along a jump, with their models in local orbitals, in the DFT code (63 atoms): 2,959 s on 16 vCPUs (Intel Xeon 6975P-C).", "RPBE stresses of the perfect crystal, for its volume, in the DFT code (1 atoms): 6 s on 8 vCPUs (AMD EPYC).", "RPBE single points along a jump, with their models in local orbitals, in the DFT code (63 atoms): 3,259 s on 16 vCPUs (Intel Xeon 6975P-C).", "r²SCAN residual resistivity in the DFT code (63 atoms): 250 s on 16 vCPUs (AMD EPYC)."]}